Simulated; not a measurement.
{"formula": "Ba2IrO4", "space_group": "I4/mmm", "property": "plasma frequency and Fermi velocity", "method": {"name": "r²SCAN", "program": "The DFT code and BoltzTraP2 26.3.1", "known_error": "In our tests on 28 metals, its plasma frequencies missed the measured ones by 13% in the median and were mostly too high, most of all in the magnets Fe and FeSn, at 1.7 and 2.6 times the measured."}, "notes": ["BoltzTraP2 interpolated the bands from 525 irreducible k-points. The sums over the Fermi surface are at 300 K, without spin–orbit coupling. The plasma frequency is Drude's, unscreened. All electrons are taken to have one mean free path λ, which isn't calculated. Correlations that make electrons heavier are left out.", "These are the figures of the magnetic order that is given, and can change much with that order.", "The remaining notes are on the crystal's structure and ground state.", "Without a U, r²SCAN can turn an insulating oxide or halide with moments into a metal.", "The magnetic orders were compared without spin–orbit coupling, which is strong on Ir, and can change which is lowest.", "r²SCAN can give a metal moments that are too large, or that the real one lacks, and can choose the wrong order."], "caution": "The crystal's structure or ground state is in some doubt; see the notes after the results.", "values": {"plasma_frequency_eV": 2.49, "rms_fermi_velocity_1e5_m_per_s": 3.11, "resistivity_times_mean_free_path_1e-16_ohm_m2": 26.6, "lowest_plasma_frequency_eV": 0.26, "highest_plasma_frequency_eV": 3.05, "resistivity_times_mean_free_path_along_best_axis_1e-16_ohm_m2": 17.8, "resistivity_times_mean_free_path_along_worst_axis_1e-16_ohm_m2": null, "spin_polarisation_of_current_percent": -66}, "structure": {"cell": {"a": 4.013, "c": 13.364}, "sites": [["Ba", "4e", 0, 0, 0.3547], ["Ir", "2a", 0, 0, 0], ["O", "4c", 0, 0.5, 0], ["O", "4e", 0, 0, 0.1544]], "relaxed_in": "r²SCAN", "starting_structure": "a calculated one from the Materials Project"}, "ground_state": {"method": "r²SCAN", "program": "dft", "energy_above_hull_meV_per_atom": 14, "magnetic_order": "ferromagnetic", "kind_of_order_is_decided_in_this_method": false}, "notes_on_the_results": {"notes": ["The plasma frequency is 3.05 eV in the ab plane and 0.26 along c, with a root mean square of 2.49.", "The resistivity times λ is 17.8 × 10⁻¹⁶ Ω m² in the ab plane and 2100 along c, with a harmonic mean of 26.6. A product of over 999 isn't given as a value, since it is only rough, and the k-mesh's noise can make it far too low.", "The mean plasma frequency is 1.03 eV for the majority spin and 2.27 eV for the minority spin, which add in squares. In these sums the two spins have 0.13 and 0.24 states per eV and atom, with root-mean-square velocities of 2.15 and 3.52 × 10⁵ m/s. With one relaxation time, the current's spin polarisation is 66%, in favour of the minority spin.", "The remaining notes are on the crystal's structure and ground state.", "The magnetic order is undecided, since the lowest states are too close to rank with confidence.", "Spin–orbit coupling takes the ground state's largest spin moment from 0.41 to 0.21 μB."]}, "run_times": {"this_property": ["r²SCAN single point with band energies, 5 runs (7 atoms, 800 k-points, spin-polarised): from 11 s (bands at 320 k-points) to 47 s (bands at 525 k-points) on 16 vCPUs, summing to 1.9 min.", "BoltzTraP2, band interpolation and Boltzmann transport, 3 runs (7 atoms, 8 bands): from 3 s (87 irreducible k-points) to 4 s (525 irreducible k-points) on 4 vCPUs (AMD EPYC), summing to 10 s.", "Together these used 30 vCPU-minutes."]}}